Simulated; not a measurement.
{"formula": "InGa3N4", "space_group": "P-43m", "property": "surface energy and band edges", "of": {"face": "(2 1 0)", "terminations": ["half a plane of Ga, with N at 0.61 Å beneath it as cut", "N, with half a plane of Ga at 0.49 Å and N at 0.97 Å beneath it as cut"]}, "method": {"name": "r²SCAN on a slab", "program": "dft"}, "notes": ["The cut isn't flat, but goes round some atoms.", "The cut breaks 10.5 Ga–N (1.97 Å) and 6.3 In–N (2.12 Å) bonds per nm², for the two new faces together.", "The slab's two sides differ, so its energy and stress are their means, and any pair of numbers is in the order of the terminations.", "The slab is bare and stoichiometric. A learned potential (PET-OMat) chose its cut.", "The remaining notes are on the crystal's structure and ground state.", "The gap in r²SCAN is typically 20 to 30% too narrow, by our tests."], "caution": "Some of these results are doubtful; see the notes after them.", "values": {"mean_surface_energy_J_per_m2": null, "ionisation_energy_eV": null, "electron_affinity_eV": null}, "structure": {"cell": {"a": 4.623}, "sites": [["In", "1a", 0, 0, 0], ["Ga", "3c", 0, 0.5, 0.5], ["N", "4e", 0.2645, 0.2645, 0.2645]], "relaxed_in": "r²SCAN", "starting_structure": "a calculated one from the Alexandria database", "slab": {"atoms": 64, "thickness_A": 16.5, "surface_cell": {"a": 4.62, "b": 10.34, "gamma": 90.0}}}, "ground_state": {"method": "r²SCAN", "program": "dft", "energy_above_hull_meV_per_atom": 55, "magnetic_order": "none"}, "notes_on_the_results": {"notes": ["As cut, the slab has an electric field inside, from a polar cut or from charge that passes between its sides, and it wasn't relaxed. Another termination of this face needn't have one. Such a field tilts a slab's levels, and makes its energy depend on its thickness. So its figures are unreliable, and none is given as a value."], "on_the_method": {"known_error": "None applies, since it gives no value."}}, "run_times": {"this_property": ["The learned potential PET-OMat, first guess at the structure, which DFT may not use (8 atoms): 8 s on 4 vCPUs (AMD EPYC).", "The learned potential PET-OMat, screening and relaxations of candidate slabs, 5 runs (at most 128 atoms): from 47 s (1 face) to 4.2 min (9 faces) on 16 vCPUs, summing to 16 min.", "r²SCAN single point, 13 runs (cell with vacuum): from 22 s (48 atoms, 20 k-points) to 5.2 min (88 atoms, 81 k-points) on 16 vCPUs (AMD EPYC), summing to 24 min.", "r²SCAN single point, 8 runs: from 7 s (8 atoms, 120 k-points) to 63 s (8 atoms, 2,025 k-points) on 4 vCPUs (AMD EPYC), summing to 3.2 min.", "r²SCAN single point, 4 runs: from 7 s (8 atoms, 160 k-points) to 1.9 min (16 atoms, 1,080 k-points) on 4 vCPUs (Intel Xeon), summing to 3.6 min.", "r²SCAN single point (16 atoms, 1,125 k-points): 5 s on one H100 GPU.", "r²SCAN single point (8 atoms, 3,483 k-points): 2.4 min on 16 vCPUs (Intel Xeon).", "r²SCAN relaxation in a fixed cell (32 atoms, 12 k-points, cell with vacuum, 5 steps): 33 s on 4 vCPUs (AMD EPYC 9R45).", "r²SCAN relaxation in a fixed cell (48 atoms, 12 k-points, cell with vacuum, 5 steps): 29 s on 16 vCPUs (AMD EPYC).", "r²SCAN single point with band energies (48 atoms, 20 k-points, bands at 22 k-points, cell with vacuum): 40 s on 16 vCPUs (AMD EPYC).", "r²SCAN single point with band energies, 2 runs (8 atoms, bands at 1 k-point): 6 s (5×5×5 k-mesh) and 7 s (128 k-points) on 4 vCPUs (AMD EPYC).", "HSE06 single point (8 atoms, 128 k-points): 8 s on 16 vCPUs (Intel Xeon).", "HSE06 single point (32 atoms, 6 k-points, cell with vacuum): 36 s on 16 vCPUs (AMD EPYC).", "Together these used 12 vCPU-hours and 5 s of an H100.", "These runs were for 7 cuts of its faces together."]}}